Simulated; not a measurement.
{"formula": "AlCr5Se8", "space_group": "F-43m", "property": "lattice thermal conductivity", "of": {"temperature_K": 300}, "method": {"name": "the phonons' Boltzmann equation with three-phonon, four-phonon and isotope scattering but none by spins, and wave-like tunnelling between branches, on forces from r²SCAN", "program": "The DFT code, phono3py 4.13 and FourPhonon 1.3, with our own scripts for the force constants", "known_error": "In our test of r²SCAN near 300 K on 44 crystals that are bonded in three dimensions, it lay typically 13% above single crystals' measured values and 50% above polycrystals', and one in ten was off by a factor of 2. None of those was a metal or a magnet, or held hydrogen."}, "notes": ["The crystal is taken as perfectly ordered, and any mixing of its elements on one kind of site, as in a solid solution, would usually lower the conductivity, and greatly if their masses differ widely.", "The conductivity is a mean over directions, for the perfect lattice as it is at 0 K, whether or not that survives to this temperature.", "The force constants were fitted to the forces in 56 randomly displaced supercells, with Born charges found by perturbation theory with PBEsol+U, on the crystal as relaxed in that, with a U of 2.8 eV on Cr.", "The forces are those of the ferromagnetic state that was calculated, at 0 K. Heat that the spins carry is left out, and so is their scattering of phonons. That scattering would lower the lattice's part, above all where the spins are disordered. In our test at 300 K, MnF₂, MnO and MnTe, and NiO and Fe₂O₃ with a U, came out at 0.7 to 1.4 times their measured conductivities, but Cr₂O₃ at 3.4 times.", "The strongest bonds set the cubic forces' share, which says little of a loosely held atom.", "The carriers' medians are weighted by the heat that each mode carries, and that of the free path needn't be the product of the other two. These medians follow whichever modes still carry the heat, so more scattering can raise them.", "Branches are counted from the lowest at each wavevector.", "The phonons' mesh has 729 wavevectors, and a listed mode's share of the heat is that of all its equivalent wavevectors together. The modes nearest Γ also stand for the longer waves that the mesh misses, so their shares, and those of the lowest frequencies, depend on the mesh.", "Tunnelling between branches is in the conductivity, and is left out of the shares of the heat and of the medians.", "An element's sites are numbered in the order in which the structure lists them.", "The heat capacity and the diffusivity too are the vibrations' alone.", "Wavevectors q are in the reciprocal axes of the conventional cell.", "The remaining notes are on the crystal's structure and ground state.", "r²SCAN can choose the wrong magnetic order, or give one to a crystal that really has none."], "caution": "The crystal's structure or ground state is in some doubt; see the notes after the results.", "structure": {"cell": {"a": 10.602}, "sites": [["Al", "4a", 0, 0, 0], ["Cr", "4c", 0.25, 0.25, 0.25], ["Cr", "16e", 0.6221, 0.6221, 0.6221], ["Se", "16e", 0.3851, 0.3851, 0.3851], ["Se", "16e", 0.8677, 0.8677, 0.8677]], "relaxed_in": "r²SCAN", "starting_structure": "a calculated one from the Alexandria database"}, "values": {"conductivity_W_per_m_K": 9.9, "isotopically_pure_conductivity_W_per_m_K": 10, "conductivity_in_100_nm_grains_W_per_m_K": 4.3, "frequency_below_which_heat_is_carried_in_100_nm_grains_cm-1": {"50%": 59, "90%": 127}, "percent_of_heat_by_the_lowest_three_branches_in_100_nm_grains": 71, "lattice_thermal_diffusivity_mm2_per_s": 5.5, "isochoric_heat_capacity_MJ_per_m3_K": 1.81, "heat_carriers": {"median_free_path_nm": 150, "median_speed_km_per_s": 2.4, "median_lifetime_ps": 40, "percent_of_heat_capacity_that_carries_half_the_heat": 0.67}, "frequency_below_which_heat_is_carried_cm-1": {"50%": 41, "90%": 97}, "percent_of_heat_by_frequency_cm-1": {"0 to 20": 16, "20 to 40": 30, "40 to 60": 27, "60 to 80": 13, "80 to 100": 5, "100 to 120": 4, "120 to 140": 2, "over 140": 3}, "percent_of_heat_by_branch": {"1": 24, "2": 35, "3": 28, "4": 1, "5": 1, "6": 2, "7 to 42": 9}, "modes_that_carry_the_most_heat": [{"branch": 3, "at": "q = (1/9, 1/9, 1/9)", "equivalent_wavevectors": 8, "frequency_cm-1": 30, "speed_km_per_s": 4.9, "lifetime_ps": 140, "percent_of_heat": 9.4}, {"branch": 2, "at": "q = (2/9, 0, 0)", "equivalent_wavevectors": 6, "frequency_cm-1": 19, "speed_km_per_s": 2.6, "lifetime_ps": 340, "percent_of_heat": 4.7}, {"branch": 1, "at": "q = (2/9, 0, 0)", "equivalent_wavevectors": 6, "frequency_cm-1": 19, "speed_km_per_s": 2.6, "lifetime_ps": 340, "percent_of_heat": 4.7}, {"branch": 2, "at": "q = (1/3, 1/9, 1/9)", "equivalent_wavevectors": 24, "frequency_cm-1": 30, "speed_km_per_s": 2.4, "lifetime_ps": 120, "percent_of_heat": 4.1}, {"branch": 3, "at": "q = (1/3, 1/9, 1/9)", "equivalent_wavevectors": 24, "frequency_cm-1": 54, "speed_km_per_s": 4.3, "lifetime_ps": 37, "percent_of_heat": 4.0}, {"branch": 2, "at": "q = (2/9, 2/9, 0)", "equivalent_wavevectors": 12, "frequency_cm-1": 27, "speed_km_per_s": 2.7, "lifetime_ps": 140, "percent_of_heat": 3.4}, {"branch": 1, "at": "q = (1/9, 1/9, 1/9)", "equivalent_wavevectors": 8, "frequency_cm-1": 14, "speed_km_per_s": 2.4, "lifetime_ps": 210, "percent_of_heat": 3.3}, {"branch": 2, "at": "q = (1/9, 1/9, 1/9)", "equivalent_wavevectors": 8, "frequency_cm-1": 14, "speed_km_per_s": 2.4, "lifetime_ps": 210, "percent_of_heat": 3.3}], "heat_capacity_weighted_anharmonic_linewidth_percent_of_frequency": 0.62, "cubic_forces_at_classical_thermal_displacements_percent_of_harmonic": 18, "four_phonon_percent_of_heat_carrying_phonons_scattering": 4, "tunnelling_percent_of_conductivity": 2}, "ground_state": {"method": "r²SCAN", "program": "dft", "energy_above_hull_meV_per_atom": 0, "magnetic_order": "ferromagnetic"}, "notes_on_the_results": {"notes": ["The conductivity would be 5% higher without four-phonon scattering, and 1% lower in the relaxation-time approximation.", "Our own correction for the longest sound waves, which phono3py's mesh samples poorly, gives 14% of the conductivity.", "The grains' walls are taken to scatter every phonon. The conductivity in grains includes 0.15 W/(m K) of tunnelling, which was calculated again with the walls' scattering added to the modes' widths.", "By the fitted force constants, the lowest optical mode at Γ is 95 cm⁻¹, with 71% of its kinetic energy on Se (44% on Se1 and 26% on Se2) and 29% on Cr (29% on Cr2); and the lowest mode of the waves that double the cell, at L, is 51 cm⁻¹, moving the atoms mostly across the wavevector, with 70% of its kinetic energy on Se (42% on Se1 and 28% on Se2) and 29% on Cr (24% on Cr2). A mode can be low because its atoms are heavy, so these shares needn't show which atom is held most loosely.", "A separate calculation of its harmonic spectrum, by frozen waves, found no imaginary mode at its own wavevectors.", "The remaining notes are on the crystal's structure and ground state.", "Without a U, the gap in r²SCAN of a compound with moments on an open d shell can be several times too narrow."]}, "run_times": {"this_property": ["Drawing of randomly displaced supercells: 1 s on 4 vCPUs (AMD EPYC).", "r²SCAN single point, 60 runs (spin-polarised): from 55 s (42 atoms, 24 k-points) to 2.7 min (70 atoms, 16 k-points) on 16 vCPUs (AMD EPYC), summing to 1.7 h.", "PBEsol+U single point, 14 runs (14 atoms, spin-polarised): from 8 s (16 k-points, light settings) to 27 s (3×3×3 k-mesh) on 4 vCPUs (AMD EPYC), summing to 4.1 min.", "PBEsol+U search for the lowest filling of the orbitals, 2 runs (14 atoms, 2×2×2 k-mesh, spin-polarised, light settings): 6 to 11 s each on 4 vCPUs (AMD EPYC).", "PBEsol+U relaxation (14 atoms, 4×4×4 k-mesh, spin-polarised, 5 steps): 32 s on 4 vCPUs (AMD EPYC).", "PBEsol+U single point with band energies, 3 runs (14 atoms, 5×5×5 k-mesh, spin-polarised): from 27 s (bands at 12 k-points) to 49 s (bands at 33 k-points) on 4 vCPUs (AMD EPYC), summing to 1.8 min.", "PBEsol+U DFPT permittivity and Born charges with their ground state (14 atoms, 5×5×5 k-mesh, further k-points of its own for the field's response, spin-polarised): 56 s on 16 vCPUs (AMD EPYC).", "phono3py and FourPhonon, phonon Boltzmann transport with three-phonon scattering and randomly sampled four-phonon processes, after a fit of force constants to given forces (14 atoms, 729 three-phonon q-points): 1.7 min on 16 vCPUs (AMD EPYC).", "Together these used 28 vCPU-hours."]}}